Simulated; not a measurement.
{"formula": "YAlO3", "space_group": "P6_3/mmc", "property": "relaxed structure and ground state", "method": {"name": "PBE+D3", "program": "dft", "in_general": "The crystal is relaxed with density functional theory in a plane-wave PAW code, using PBE+D3, with spin. That is PBE, a GGA functional, with the D3(BJ) correction for dispersion forces. DFT starts from a learned potential's guess (PET-MAD or PET-OMat) where that lies near the starting structure, and from the starting structure too where the guess goes far. A few collinear magnetic orders are tried wherever a moment survives, and the relaxation keeps the starting symmetry unless such an order lowers it. All this is at 0 K, for perfectly ordered crystals, without zero-point energy, spin–orbit coupling or a Hubbard U.", "caveats": ["This hexagonal YAlO₃ follows an early report. A later study finds that compound to hold carbonate."]}, "values": {"volume_Å3_per_atom": 11.79, "density_g_per_cm3": 4.62, "formation_energy_eV_per_atom": -3.305, "band_gap_eV": 3.69, "least_direct_gap_eV": 4.01, "magnetic_order": "none"}, "structure": {"cell": {"a": 3.454, "c": 11.412}, "sites": [["Y", "2a", 0, 0, 0], ["Al", "2c", "1/3", "2/3", 0.25], ["O", "2b", 0, 0, 0.25], ["O", "4f", "1/3", "2/3", 0.0913]], "relaxed_in": "PBE+D3", "starting_structure": "a calculated one from the Materials Project", "before_relaxation": {"space_group": "P6_3/mmc", "cell": {"a": 3.489, "c": 11.484}, "sites": [["Y", "2a", 0, 0, 0], ["Al", "2c", "1/3", "2/3", 0.25], ["O", "2b", 0, 0, 0.25], ["O", "4f", "1/3", "2/3", 0.0917]]}}, "notes_on_the_results": {"notes": ["Relaxed YAlO₃: space group P6_3/mmc, 10 atoms in the primitive cell, 11.79 Å³ per atom, 4.62 g/cm³", "Neighbours: Y has 8 O (6 at 2.25 and 2 at 2.85 Å). Al has 5 O (2 at 1.81 and 3 at 1.99 Å) [AlO₅ trigonal bipyramid]. O1 has 3 Al at 1.99 Å and 2 Y at 2.85 Å. O2 has 1 Al at 1.81 Å and 3 Y at 2.25 Å. The shortest Y–Y distance is 3.45 Å, Al–Al 3.45 Å and Y–Al 3.48 Å.", "Formation energy: −3.305 eV per atom, from hcp Y (space group P6_3/mmc), fcc Al (space group Fm-3m) and O₂ molecules.", "Magnetism: no moments survive from a start with parallel spins.", "Band gap (PBE+D3): 3.69 eV, indirect, from K to Γ. The least direct gap is 4.01 eV, at Γ."]}, "run_times": {"this_calculation": ["The learned potential PET-MAD, first guess at the structure, which DFT may not use (10 atoms): 9 s on 4 vCPUs (Intel Xeon).", "PBE+D3 single point, 2 runs (10 atoms): 9 s (484 k-points) and 12 s (98 k-points, spin-polarised) on 4 vCPUs (Intel Xeon).", "PBE+D3 relaxation (10 atoms, 98 k-points, 6 steps): 7 s on 4 vCPUs (Intel Xeon).", "PBE+D3 single point with band energies, 2 runs (10 atoms, 98 k-points): 6 s (bands at 58 k-points) and 11 s (bands at 6 k-points) on 4 vCPUs.", "s-dftd3, D3 dispersion energies at several volumes (10 atoms): 1 s on 4 vCPUs (Intel Xeon).", "Together these used 3.7 vCPU-minutes."]}}